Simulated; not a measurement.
{"formula": "Sr5Ta4O15", "space_group": "P-3c1", "property": "elastic stiffness", "method": {"name": "r²SCAN, from the stresses under strains of about 1% with the atoms relaxed, at 0 K", "program": "dft", "known_error": "In our tests of r²SCAN on semiconductors and insulators without moments, the bulk modulus was typically 6% from the measured one (167 crystals), and the shear modulus 4%, mostly too high (57)."}, "notes": ["The constants are the independent ones, in Voigt's notation, with x along a and y in the plane of a and b.", "The first three moduli are a polycrystal's, as Hill's means of Reuss's and Voigt's bounds, and they give the sound speeds and the Debye temperature. The hydrostatic bulk modulus is a single crystal's, in the limit of zero pressure. The minimum conductivity is Cahill's estimate of what vibrations alone would carry in the same solid fully disordered, at high temperature, and isn't the crystal's.", "An elastically stable crystal can still have unstable vibrations.", "The values leave out spin–orbit coupling.", "The remaining notes are on the crystal's structure and ground state.", "In a wide-gap oxide of Ti, V, Nb, Ta, Mo or W, the gap in r²SCAN is typically 0 to 15% below the measured edge of absorption, by our tests."], "caution": "The crystal's structure or ground state is in some doubt; see the notes after the results.", "structure": {"cell": {"a": 5.661, "c": 23.057}, "sites": [["Sr", "2a", 0, 0, 0.25], ["Sr", "4d", "1/3", "2/3", 0.0281], ["Sr", "4d", "1/3", "2/3", 0.3601], ["Ta", "4c", 0, 0, 0.0921], ["Ta", "4d", "1/3", "2/3", 0.1978], ["O", "6f", 0.4594, 0, 0.25], ["O", "12g", 0.1012, 0.3317, 0.4439], ["O", "12g", 0.1209, 0.3304, 0.6546]], "relaxed_in": "r²SCAN", "starting_structure": "a calculated one from the Materials Project"}, "values": {"bulk_modulus_GPa": 138, "shear_modulus_GPa": 72.7, "young_modulus_GPa": 186, "poisson_ratio": 0.28, "elastically_stable": true, "elastic_constants_GPa": {"C11": 270, "C12": 108, "C13": 80.4, "C33": 190, "C44": 68.8, "C14": 15.1}, "density_g_per_cm3": 7.27, "hydrostatic_bulk_modulus_GPa": 135, "bulk_modulus_bounds_GPa": [135, 141], "shear_modulus_bounds_GPa": [71.0, 74.5], "universal_anisotropy_index": 0.29, "bulk_over_shear_modulus": 1.89, "young_moduli_along_x_y_z_GPa": [207, 207, 156], "linear_compressibilities_along_x_y_z_per_TPa": [1.86, 1.86, 3.69], "longitudinal_sound_speed_km_per_s": 5.68, "transverse_sound_speed_km_per_s": 3.16, "mean_sound_speed_km_per_s": 3.52, "debye_temperature_K": 442, "minimum_lattice_thermal_conductivity_W_per_m_K": 1.2}, "ground_state": {"method": "r²SCAN", "program": "dft", "energy_above_hull_meV_per_atom": 0, "magnetic_order": "none"}, "notes_on_the_results": {"notes": ["The remaining notes are on the crystal's structure and ground state.", "Learned potentials relaxed some other structures of this formula and put them higher, and DFT didn't calculate them, so one may still be lower."]}, "run_times": {"this_property": ["r²SCAN relaxation in a fixed cell for the elastic constants, 5 runs (48 atoms, 36 k-points): from 23 s (4 steps) to 52 s (6 steps) on 16 vCPUs (AMD EPYC), summing to 3.7 min."]}}